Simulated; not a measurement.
{"formula": "CsCaMnCl6", "space_group": "C2", "property": "band gap", "method": {"name": "HSE06, without phonons or spin–orbit coupling", "program": "dft", "known_error": "In our tests on 44 magnetic insulators of 3d metals, HSE06 missed the measured gap, mostly an edge of absorption, by 0.7 eV on average, and was usually too wide."}, "notes": ["The least direct gap is taken within one spin.", "HSE06's band edges were sought on its k-mesh, at points where the ground state's bands lie at or near their edges, and where its own levels pointed to a narrower gap. So a place that symmetry doesn't fix is usually taken from those bands, and is only rough.", "Coordinates of k are in the reciprocal axes of the conventional cell.", "The remaining notes are on the crystal's structure and ground state.", "r²SCAN+U+rVV10 can choose the wrong magnetic order, or give one to a crystal that really has none."], "caution": "The crystal's structure or ground state is in some doubt; see the notes after the results.", "structure": {"cell": {"a": 6.959, "b": 11.014, "c": 7.641, "beta": 93.46}, "sites": [["Cs", "2a", 0, 0, 0], ["Ca", "2b", 0, 0.6735, 0.5], ["Mn", "2b", 0, 0.3213, 0.5], ["Cl", "4c", 0.1437, 0.4709, 0.6747], ["Cl", "4c", 0.165, 0.176, 0.6712], ["Cl", "4c", 0.2207, 0.8103, 0.7154]], "relaxed_in": "r²SCAN+U+rVV10 (U = 1.7 eV on Mn)", "starting_structure": "a calculated one from the Alexandria database"}, "values": {"band_gap_eV": 1.97, "gap_type": "indirect", "valence_top_at": "Γ", "conduction_bottom_at": "near k = (0, 0.63, 0.5)", "least_direct_gap_eV": 2.0, "least_direct_gap_at": "near k = (0, 0.63, 0.5)", "sizes_of_the_largest_moments_within_atomic_spheres_μB": {"Mn": 3.75}}, "ground_state": {"method": "r²SCAN+U+rVV10", "program": "dft", "energy_above_hull_meV_per_atom": 71, "band_gap_eV": 0.86, "magnetic_order": "ferromagnetic", "kind_of_order_is_decided_in_this_method": false}, "notes_on_the_results": {"notes": ["Both edges belong to the majority spin.", "The remaining notes are on the crystal's structure and ground state.", "The magnetic order is undecided, since the lowest states are too close to rank with confidence.", "The gap depends on the order: in r²SCAN+U+rVV10 and on the same k-points, another state, with opposed spins and no net moment, has a gap that is 0.06 eV wider."]}, "run_times": {"this_property": ["HSE06 single point with band energies (9 atoms, 24 k-points, bands at 4 k-points, spin-polarised): 45 s on 16 vCPUs (Intel Xeon)."]}}